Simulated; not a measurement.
{"formula": "Na4CuO3", "space_group": "Cc", "property": "band gap", "method": {"name": "HSE06, without phonons or spin–orbit coupling", "program": "dft", "known_error": "In our tests on nine magnetic oxides of copper, HSE06's gap was always wider than the measured one, by 1.4 eV on average."}, "notes": ["The least direct gap is taken within one spin.", "HSE06's band edges were sought on its k-mesh, at points where the ground state's bands lie at or near their edges, and where its own levels pointed to a narrower gap. So a place that symmetry doesn't fix is usually taken from those bands, and is only rough.", "Excitations within a partly filled d shell can absorb light far below this gap.", "Coordinates of k are in the reciprocal axes of the conventional cell.", "The remaining notes are on the crystal's structure and ground state.", "r²SCAN binds monovalent Cu in oxides too weakly against divalent Cu and the metal, by about 0.1 eV for each Cu atom in our test against measurement. So it makes Cu₂O unstable against CuO and Cu, though the real one is stable.", "r²SCAN can choose the wrong magnetic order, or give one to a crystal that really has none."], "caution": "The crystal's structure or ground state is in some doubt; see the notes after the results.", "values": {"band_gap_eV": 2.8, "gap_type": "between opposite spins", "valence_top_at": "near k = (0.14, 0.03, −0.43)", "conduction_bottom_at": "Γ", "least_direct_gap_eV": 2.87, "least_direct_gap_at": "Γ", "sizes_of_the_largest_moments_within_atomic_spheres_μB": {"Cu": 0.65, "O": 0.11}}, "structure": {"cell": {"a": 11.06, "b": 5.675, "c": 8.034, "beta": 114.13}, "sites": [["Na", "4a", 0, 0.1549, 0], ["Na", "4a", 0.099, 0.2833, 0.7224], ["Na", "4a", 0.1756, 0.1697, 0.404], ["Na", "4a", 0.4032, 0.1501, 0.8128], ["Cu", "4a", 0.271, 0.3581, 0.1224], ["O", "4a", 0.103, 0.4914, 0.9815], ["O", "4a", 0.2203, 0.0532, 0.1615], ["O", "4a", 0.4358, 0.4945, 0.2089]], "relaxed_in": "r²SCAN", "starting_structure": "a calculated one from the Materials Project"}, "ground_state": {"method": "r²SCAN", "program": "dft", "energy_above_hull_meV_per_atom": 37, "band_gap_eV": 1.06, "magnetic_order": "ferromagnetic", "kind_of_order_is_decided_in_this_method": false}, "notes_on_the_results": {"notes": ["The valence top is in the minority spin, and the conduction bottom in the other.", "The remaining notes are on the crystal's structure and ground state.", "The magnetic order is undecided, since the lowest states are too close to rank with confidence."]}, "run_times": {"this_property": ["HSE06 single point with band energies (16 atoms, 30 k-points, bands at 7 k-points, spin-polarised): 78 s on 16 vCPUs (Intel Xeon)."]}}